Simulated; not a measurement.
{"formula": "C4H6PtS6", "space_group": "P2_1/c", "property": "effective masses", "method": {"name": "r²SCAN+rVV10 without spin–orbit coupling or phonons, as the bare bands' conductivity masses, averaged over each edge's carriers at 300 K", "program": "The DFT code and BoltzTraP2 26.3.1", "known_error": "We have no test on crystals of molecules, whose masses depend strongly on the functional, and whose real carriers often hop as small polarons."}, "notes": ["A carrier's mass is the harmonic mean over directions.", "The distance to the next band is the least at one k-point, among the states within 0.1 eV of the edge.", "Spin–orbit coupling on its heavy atoms can change the masses markedly.", "Coordinates of k are in the reciprocal axes of the conventional cell."], "caution": "The crystal's structure or ground state is in some doubt; see the notes after the results.", "structure": {"cell": {"a": 5.83, "b": 6.16, "c": 14.9, "beta": 113.02}, "sites": [["Pt", "2a", 0, 0, 0], ["C", "4e", 0.1895, 0.0849, 0.7663], ["C", "4e", 0.4282, 0.0004, 0.8416], ["H", "4e", 0.0508, 0.1019, 0.7985], ["H", "4e", 0.1146, -0.0244, 0.7039], ["H", "4e", 0.2208, 0.2432, 0.7403], ["S", "4e", 0.2258, 0.1866, 0.5146], ["S", "4e", 0.3251, 0.6682, 0.6189], ["S", "4e", 0.4238, 0.7498, 0.384]], "relaxed_in": "r²SCAN+rVV10", "starting_structure": "a measured one from the Crystallography Open Database"}, "values": {"electron_mass_mₑ": 1.7, "electron_masses_by_direction_mₑ": {"at 11° from a": 0.85, "at 11° from the normal to the ab plane": 3.0, "along b": 3.5}, "electron_density_of_states_mass_mₑ": 2.6, "effective_density_of_conduction_states_at_300_K_per_cm3": 1.1e+20, "conduction_bottom_at": "near k = (0.5, 0.37, 0)", "distance_to_the_next_conduction_band_eV": 0.0, "hole_mass_mₑ": 2.2, "hole_masses_by_direction_mₑ": {"at 4° from the normal to the bc plane": 1.1, "at 4° from c": 3.6, "along b": 5.8}, "hole_density_of_states_mass_mₑ": 3.1, "effective_density_of_valence_states_at_300_K_per_cm3": 1.4e+20, "valence_top_at": "zone-boundary point k = (0.5, 0, 0)", "distance_to_the_next_valence_band_eV": 0.0}, "ground_state": {"method": "r²SCAN+rVV10", "program": "dft", "energy_above_hull_meV_per_atom": 102, "magnetic_order": "none"}, "notes_on_the_results": {"notes": ["The remaining notes are on the crystal's structure and ground state.", "In our tests on crystals of molecules, so narrow a gap in r²SCAN+rVV10 was typically 25 to 40% narrower than HSE06's."]}, "run_times": {"this_property": ["r²SCAN+rVV10 single point with band energies, 7 runs (34 atoms, 18 k-points): from 7 s (bands at 2 k-points) to 63 s (bands at 320 k-points) on 16 vCPUs (Intel Xeon), summing to 4.0 min.", "BoltzTraP2, band interpolation and Boltzmann transport (34 atoms, 6 bands, 489 irreducible k-points): 9 s on 4 vCPUs (Intel Xeon).", "Together these used 64 vCPU-minutes."]}}